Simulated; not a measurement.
{"formula": "SrMoO3", "space_group": "P-1", "property": "a calculation that gave no result", "of": {"calculation": "spin-polarised G₀W₀", "settings": {"start": "r²SCAN+U"}}, "method": {"name": "spin-polarised G₀W₀, for the crystal as relaxed in r²SCAN+U (U = 2.7 eV on Mo)", "program": "VASP 6.6.1"}, "notes": ["The remaining notes are on the crystal's structure and ground state.", "The gap in r²SCAN+U may be too narrow, but a U on Mo or W can also open a gap in a crystal that is really a metal.", "r²SCAN+U can choose the wrong magnetic order, or give one to a crystal that really has none.", "With a U, an order of the d orbitals can distort a crystal far more than it really does."], "structure": {"cell": {"a": 5.613, "b": 5.619, "c": 5.651, "alpha": 119.44, "beta": 91.23, "gamma": 118.53}, "sites": [["Sr", "2i", 0.2481, 0.4991, 0.7471], ["Mo", "1a", 0, 0, 0], ["Mo", "1f", 0.5, 0, 0.5], ["O", "2i", 0.2064, 0.9775, 0.271], ["O", "2i", 0.2263, 0.4911, 0.2843], ["O", "2i", 0.3131, 0.0542, 0.8034]], "relaxed_in": "r²SCAN+U (U = 2.7 eV on Mo)", "starting_structure": "a calculated one from the Alexandria database"}, "ground_state": {"method": "r²SCAN+U", "program": "our DFT code", "energy_above_hull_meV_per_atom": 0, "magnetic_order": "antiferromagnetic"}, "notes_on_the_results": {"notes": ["In VASP the d electrons didn't stay in the orbitals that they fill in the ground state.", "The remaining notes are on the crystal's structure and ground state.", "The crystal's relaxation began in space group C2/m with 10 atoms in the primitive cell, and didn't keep that symmetry."]}, "run_times": {"this_calculation": ["VASP, G₀W₀@r²SCAN+U quasiparticle energies with their ground state (20 atoms, 2 k-points, 672 bands, 100 eV screening cutoff, spin-polarised): 6.0 min on 16 vCPUs (AMD EPYC)."]}}